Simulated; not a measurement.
{"formula": "Y2Ni3Si5", "space_group": "Ibam", "property": "Seebeck coefficient against doping and temperature", "of": {"carriers": "holes"}, "method": {"name": "Boltzmann equation at a constant relaxation time, on r²SCAN's bands with spin–orbit coupling", "program": "The DFT code and BoltzTraP2 26.3.1", "known_error": "In our tests on six undoped semimetals at 300 K, it had the wrong sign in four, and missed the measured coefficients by 9 to 177 μV/K. In later tests with the DFT code on ScAs and WSi₂, whose bands overlap by over 1 eV, it had the right signs, and missed their small coefficients by up to 7 μV/K. Our only test on a doped crystal whose bands overlap by over 0.1 eV in r²SCAN was Cu₃SbSe₄, which is really a semiconductor, and there it missed measured coefficients by up to 340 μV/K."}, "notes": ["Each mass is that of one parabolic band with as many holes and the same conductivity or Seebeck coefficient. Those are of the holes alone, and count the undoped crystal's own among them.", "The values without an axis are for grains of all orientations side by side.", "While one sign of carrier conducts, the coefficient depends on how the relaxation time changes with energy, and not on its length. The second set of values has scattering in proportion to the density of states, which in doped crystals missed measurements by more, nearly always falling short, and sometimes had the wrong sign. Among undoped semimetals it had the measured sign in CoSi, NbP, NbAs, TaAs and ScAs, but on r²SCAN's bands not in Fe₂VAl.", "Doping only moves the Fermi level in the static crystal's bands, which is crude at 10²¹ per cm³. Phonon drag and polarons are left out, and whether the crystal can be so doped or so heated isn't calculated."], "caution": "Some of these results are doubtful; see the notes after them.", "structure": {"cell": {"a": 9.553, "b": 11.052, "c": 5.637}, "sites": [["Y", "8j", 0.2371, 0.3693, 0], ["Ni", "4a", 0, 0, 0.25], ["Ni", "8j", 0.1136, 0.6334, 0], ["Si", "4b", 0.5, 0, 0.25], ["Si", "8g", 0, 0.236, 0.25], ["Si", "8j", 0.1503, 0.108, 0]], "relaxed_in": "r²SCAN", "starting_structure": "a calculated one from the Materials Project"}, "values": {"seebeck_coefficient_microvolt_per_K": null}, "ground_state": {"method": "r²SCAN", "program": "dft", "energy_above_hull_meV_per_atom": 0, "magnetic_order": "none"}, "notes_on_the_results": {"notes": ["The interpolation misses further points by about 12 meV, which is more than our check allows. So the figures are only a guide, and aren't counted as this crystal's values.", "The undoped crystal's own electrons and holes change the coefficient by 10 μV/K or more up to 10²¹ per cm³ at 300 K, up to 10²¹ at 600 K and up to 10²¹ at 900 K, and the second set's often at heavier doping and lower temperature too. Those values hang on the overlap, and on giving electrons and holes the same relaxation time.", "The bands have an overlap of 0.77 eV, against an overlap of 0.81 eV without spin–orbit coupling. A narrow gap or an overlap can change much with the method, and these results with it.", "Within 0.3 eV of their top, the valence bands have maxima at a point near k = (0.01, 0.54, 0) (2 valleys), at a point near k = (0.32, 0.36, 0.21) (8 valleys), at a point near k = (0.44, 0, 0.5) (4 valleys, 0.08 eV lower), at a point near k = (0.04, 0.31, 0.07) (4 valleys, 0.11 eV lower) and further off at other points. Here k is in the reciprocal axes of the conventional cell. Valleys with a barrier of under 15 meV between them count as one.", "BoltzTraP2 interpolated the bands from 714 k-points that symmetry leaves distinct, and misses further points in and around the overlap by about 12 meV.", "If the real crystal has a gap, even HSE06 may leave it too narrow or closed, since the structure was relaxed without one, which can move the bonds that set it.", "The undoped values hang on the overlap, and the coefficient above all on the assumption that electrons and holes have the same relaxation time. At 300 K the two sets disagree even in its sign, so the bands alone don't settle it.", "The highest power factor is sought among the dopings of 10¹⁷ to 10²¹ per cm³ that give the coefficient the carriers' own sign, and leave the Fermi level within 0.5 eV of the overlap. At 300, 600 and 900 K it is still rising at one of those limits. At 300, 600 and 900 K its coefficient is under 100 μV/K in size, so the carriers' own conduction of heat would leave a poor thermoelectric."]}, "run_times": {"this_property": ["r²SCAN+SOC single point with band energies, 6 runs (20 atoms, 192 k-points): from 41 s (bands at 31 k-points) to 1.8 min (bands at 189 k-points) on 16 vCPUs (AMD EPYC), summing to 7.8 min.", "BoltzTraP2, band interpolation and Boltzmann transport (20 atoms, 15 bands, 714 irreducible k-points): 20 s on 4 vCPUs (AMD EPYC).", "BoltzTraP2, band interpolation and search for valleys (20 atoms, 15 bands, 714 irreducible k-points): 15 s on 4 vCPUs (AMD EPYC).", "Together these used 2.1 vCPU-hours."]}}